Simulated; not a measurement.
{"formula": "KSrReH9", "space_group": "Pnma", "property": "optical response and colour of a metal", "method": {"name": "r²SCAN", "program": "dft", "known_error": "In our tests on 21 metals, its reflectance near 633 nm missed the measured one by 4 percentage points in the median, but by 19 to 28 in copper, TiN and AuAl₂, and in an earlier test by 38 in VN."}, "notes": ["The spectrum is that of independent particles, without local fields or spin–orbit coupling. The free electrons' damping isn't calculated, but taken as 0.1 eV. The transitions between bands are smeared by 0.1 eV, and their lifetimes, which would smooth peaks and dips, are left out.", "A reflectance is a flat surface's at normal incidence, and the colour is that of its mirror reflection in daylight. They and ε are means over polarisations. The film is free-standing and has that mean ε, and the sunlight is AM1.5G. The sphere is far smaller than the wavelength, and a value for a range is a mean over photon energy.", "The lowest plasmon is taken as the first energy at which ε₁ rises through zero with an ε₂ under 2, or under 5 if that zero is sharp. The strongest peak of energy loss can lie far higher."], "values": {"unscreened_plasma_energy_of_free_electrons_eV": 1.0, "least_unscreened_plasma_energy_over_polarisations_eV": 0.63, "polarisation_of_plasmon_and_onset": "along b", "lowest_plasmon_eV": 0.51, "interband_onset_eV": null, "width_of_clear_window_above_plasmon_eV": 0.0, "reflectance_percent": {"450 nm": 10, "550 nm": 18, "633 nm": 19, "650 nm": 22}, "permittivity_at_633_nm": {"ε1": 1.4, "ε2": 3.2}, "interband_ε2": {"0.5 eV": 3.8, "0.75 eV": 7.0, "1 eV": 3.7, "1.25 eV": 2.5, "1.5 eV": 3.8, "2 eV": 2.9, "3 eV": 1.5, "5 eV": 0.31}, "colour_CIELAB": {"L*": 47, "a*": -2, "b*": 15, "C*": 15}, "sunlight_absorbed_by_an_opaque_piece_percent": 80, "daylight_through_a_10_nm_film_percent": 73, "width_of_hyperbolic_range_eV": 0.16, "absorption_of_a_small_sphere_in_water_um2_per_um3": {"400 to 700 nm": 17, "700 to 1350 nm": 8.2}, "mean_interband_ε2_from_800_to_2500_nm": 4.3}, "structure": {"cell": {"a": 9.462, "b": 5.206, "c": 10.513}, "sites": [["K", "4c", 0.036, 0.25, 0.16], ["Sr", "4c", 0.127, 0.25, 0.573], ["Re", "4c", 0.2656, 0.25, 0.8672], ["H", "4c", 0.0915, 0.25, 0.842], ["H", "4c", 0.3625, 0.25, 0.0181], ["H", "4c", 0.3567, 0.25, 0.7283], ["H", "8d", 0.101, 0.5117, 0.3709], ["H", "8d", 0.1875, 0.0328, 0.9679], ["H", "8d", 0.215, -0.0021, 0.7754]], "relaxed_in": "r²SCAN", "starting_structure": "a guess, made by putting other elements into another crystal's structure, and relaxing or resizing it with learned potentials"}, "ground_state": {"method": "r²SCAN", "program": "dft", "energy_above_hull_meV_per_atom": 59, "magnetic_order": "none"}, "notes_on_the_results": {"notes": ["The free electrons' plasma energy is 1.00 eV (0.7 along a, 1.5 along b and 0.6 along c). The plasmon is given for light polarised along b, where the crystal conducts best. With the transitions between bands, the lowest plasmon lies at 0.51 eV, where that polarisation's ε₁ rises through zero and ε₂, with the free electrons' part, is 3.0. With such a loss a zero counts only if its width is under a fifth of its energy, and this one's width is 0.09 eV, which depends on the assumed damping. By axis, the lowest plasmons are: none under 8 eV (a zero at 0.21 eV is too damped) along a, 0.51 eV along b and none under 8 eV (a zero at 0.28 eV is too damped) along c.", "Up to 8 eV, the mean ε₂ of the transitions between bands has local peaks of 7.0 at 0.8 eV, 7.0 at 1.7 eV and 6.0 at 7.4 eV. For light polarised along b, the ε₂ of the transitions between bands is already over 1 at 0.3 eV, the lowest energy that is looked at, so no onset is given. But it falls under 1 higher up. Counting only energies below 5 eV, it stays there longest from 3.14 eV, and that stretch ends at 5.63 eV. It is over 1 at the plasmon, so no clear window, in which it would stay under 1, opens there.", "At 633 nm, by axis, ε is 0.75 + 4.1i along a, 2.7 + 1.2i along b and 0.88 + 4.2i along c. Depending on the polarisation, it reflects 24% along a, 8% along b and 25% along c, a contrast of 17 points.", "Between 0.5 and 5 eV, a small sphere of it in water absorbs with its most prominent peak at 2.32 eV, where its cross-section for each volume is 20 μm² per μm³ and ε is 1.2 + 2.6i for the polarisation that absorbs most. The sphere's plasmon needs ε₁ near −3.5 and a small ε₂.", "From 0.3 eV, the lowest energy that is looked at, to 0.46 eV the crystal is hyperbolic: ε₁ is negative for one polarisation and positive for another, and in both larger in size than ε₂. The loss matters least at 0.32 eV, where ε is 7.6 + 2.4i along a, −20 + 7.0i along b and 2.3 + 3.0i along c. Its upper end is set by the negative ε₁, and just beyond it ε is −2.7 + 3.1i along b.", "The remaining notes are on the crystal's structure and ground state.", "The ground state's Fermi level lies about 0.6 eV above a gap of about 4.5 eV, with 4 electrons between them for every 48 atoms."]}, "run_times": {"this_property": ["r²SCAN single point with independent-particle optics (48 atoms, 108 k-points, 296 bands, k·p interpolation between the k-points): 1.9 min on 16 vCPUs (Intel Xeon)."]}}